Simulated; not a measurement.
{"formula": "(NH4)3Ga2(PO4)3", "space_group": "C2/c", "property": "surface energy and band edges", "of": {"face": "(1 1 0)", "termination": "HO, with HO at 0.21 Å and N2H2P at 0.99 Å beneath it as cut"}, "method": {"name": "r²SCAN on a slab, with HSE06 for the band edges that are marked so", "program": "dft", "known_error": "In our tests on ten faces, ionisation energies were on average 0.4 eV off in HSE06 and 0.8 in r²SCAN, and up to 1.1 and 1.7 too low (MgO), and seven faces' affinities 0.3 and 0.4 eV off on average, and up to 0.9 and 1.2; the surface energy is untested."}, "notes": ["The band edges are the crystal's own, and leave out the face's states in the gap.", "The cut isn't flat, but goes round some atoms.", "The cut breaks 2.7 Ga–O (1.84 Å) bonds per nm², besides 8.2 H···O (1.71 to 1.94 Å) hydrogen bonds, for the two new faces together.", "The slab is bare and stoichiometric. A learned potential (PET-OMat) chose its cut and starting positions, from which r²SCAN relaxed it, with its middle held. A reconstruction may have been missed.", "The remaining notes are on the crystal's structure and ground state.", "The gap in r²SCAN is typically 20 to 30% too narrow, by our tests."], "caution": "Some of these results are doubtful; see the notes after them.", "structure": {"cell": {"a": 13.373, "b": 10.222, "c": 9.063, "beta": 110.59}, "sites": [["N", "4e", 0, 0.0975, 0.25], ["N", "8f", 0.1112, 0.2047, 0.9605], ["H", "8f", 0.0415, 0.0347, 0.1998], ["H", "8f", 0.0322, 0.1758, 0.9351], ["H", "8f", 0.0527, 0.1548, 0.3335], ["H", "8f", 0.1125, 0.2568, 0.864], ["H", "8f", 0.1379, 0.2655, 0.0569], ["H", "8f", 0.1592, 0.1228, 0.978], ["Ga", "8f", 0.1669, 0.4249, 0.5781], ["P", "4e", 0, 0.505, 0.25], ["P", "8f", 0.2083, 0.1246, 0.6613], ["O", "8f", 0.0508, 0.4121, 0.3913], ["O", "8f", 0.0805, 0.404, 0.715], ["O", "8f", 0.0925, 0.1023, 0.6443], ["O", "8f", 0.2147, 0.4139, 0.1713], ["O", "8f", 0.2315, 0.0444, 0.5336], ["O", "8f", 0.2369, 0.2702, 0.6548]], "relaxed_in": "r²SCAN", "starting_structure": "a calculated one from the Materials Project", "slab": {"atoms": 192, "thickness_A": 23.8, "surface_cell": {"a": 8.42, "b": 9.06, "gamma": 106.2}}}, "values": {"surface_energy_J_per_m2": 0.52, "ionisation_energy_eV": 6.68, "electron_affinity_eV": 1.65, "ionisation_energy_hse06_eV": 7.54, "electron_affinity_hse06_eV": 1.29, "gap_at_face_eV": 4.9, "filled_surface_states_above_valence_top_eV": 0.13, "tensile_surface_stress_averaged_over_directions_N_per_m": 0.8, "outer_atoms_move_out_from_slab_middle_A": {"O": -0.23, "H": -0.77}}, "ground_state": {"method": "r²SCAN", "program": "dft", "energy_above_hull_meV_per_atom": 0, "magnetic_order": "none"}, "notes_on_the_results": {"notes": ["Relaxing forms new H–O bonds of 0.96 Å.", "It moves H atoms by up to 3.6 Å, so the values are of a face that has rearranged, and may no longer end as it was cut."]}, "run_times": {"this_property": ["The learned potential PET-OMat, first guess at the structure, which DFT may not use (64 atoms): 15 s on 4 vCPUs (AMD EPYC).", "The learned potential PET-OMat, screening and relaxations of candidate slabs, 4 runs: from 8.0 min (at most 128 atoms, 1 face) to 40 min (at most 200 atoms, 6 faces) on 16 vCPUs, summing to 74 min.", "r²SCAN relaxation in a fixed cell, 6 runs (4 k-points, cell with vacuum): from 45 s (128 atoms, 13 steps) to 2.6 min (128 atoms, 12 steps) on 16 vCPUs, summing to 11 min.", "r²SCAN single point, 11 runs: from 9 s (64 atoms, 36 k-points) to 88 s (192 atoms, 9 k-points, cell with vacuum) on 16 vCPUs, summing to 6.2 min.", "r²SCAN single point with band energies, 4 runs: from 7 s (64 atoms, 12 k-points, bands at 1 k-point) to 2.9 min (192 atoms, 9 k-points, bands at 17 k-points, cell with vacuum) on 16 vCPUs, summing to 7.5 min.", "HSE06 single point, 3 runs: from 35 s (64 atoms, 12 k-points) to 2.8 min (128 atoms, 4 k-points, cell with vacuum) on 16 vCPUs (Intel Xeon), summing to 5.4 min.", "Together these used 28 vCPU-hours.", "These runs were for 3 cuts of its faces together."]}}